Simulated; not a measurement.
{"formula": "Mg4CdS5", "space_group": "P3m1", "property": "Bader charges", "method": {"name": "r²SCAN, with Bader's analysis of the density", "program": "our DFT code", "known_error": "In our tests on over 100 crystals, our DFT code's and VASP's mean charges of an element differed by 0.01 e in the median, and by about 0.3 e at most, in perchlorates, where our DFT code's match a calculation with all the electrons."}, "notes": ["Sites are numbered by element in the order of the structure's list, and are given only where an element's atoms differ by 0.05 e or more.", "A Bader charge is not an oxidation state: in a salt it's usually smaller, and in an alloy it also counts how the atoms share the space.", "Our own script averages the atoms' charges, and gives any maximum of the density on a bond between two like atoms of a non-metal or metalloid to those atoms.", "The remaining notes are on the crystal's structure and ground state.", "The gap in r²SCAN is typically 20 to 30% too narrow, by our tests."], "structure": {"cell": {"a": 4.055, "c": 32.621}, "sites": [["Mg", "1a", 0, 0, 0], ["Mg", "1a", 0, 0, 0.1967], ["Mg", "1a", 0, 0, 0.3936], ["Mg", "1a", 0, 0, 0.5905], ["Mg", "1a", 0, 0, 0.7954], ["Mg", "1b", "1/3", "2/3", 0.0983], ["Mg", "1b", "1/3", "2/3", 0.2952], ["Mg", "1b", "1/3", "2/3", 0.4921], ["Cd", "1b", "1/3", "2/3", 0.6916], ["Cd", "1b", "1/3", "2/3", 0.8963], ["S", "1a", 0, 0, 0.1215], ["S", "1a", 0, 0, 0.3184], ["S", "1a", 0, 0, 0.5153], ["S", "1a", 0, 0, 0.72], ["S", "1a", 0, 0, 0.9246], ["S", "1b", "1/3", "2/3", 0.023], ["S", "1b", "1/3", "2/3", 0.2199], ["S", "1b", "1/3", "2/3", 0.4168], ["S", "1b", "1/3", "2/3", 0.6134], ["S", "1b", "1/3", "2/3", 0.8181]], "relaxed_in": "r²SCAN", "starting_structure": "a calculated one from the Alexandria database"}, "values": {"mean_charges_e": {"Mg": 1.68, "Cd": 0.94, "S": -1.53}, "charges_of_unlike_sites_e": {"S1": -1.68, "S2": -1.68, "S3": -1.68, "S4": -1.12, "S5": -1.12, "S6": -1.68, "S7": -1.68, "S8": -1.68, "S9": -1.5, "S10": -1.49}, "mean_basin_volumes_Å3": {"Mg": 6.4, "Cd": 20.1, "S": 37.3}}, "ground_state": {"method": "r²SCAN", "program": "our DFT code", "energy_above_hull_meV_per_atom": 21, "magnetic_order": "none"}, "run_times": {"this_property": ["Our DFT code, r²SCAN single point with Bader charges (20 atoms, 144 k-points): 14 s on 16 vCPUs (AMD EPYC)."]}}